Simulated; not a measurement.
{"formula": "FeCr2SeS3", "space_group": "Cm", "property": "infrared spectrum", "method": {"name": "r²SCAN+U (U = 1 eV on Cr and 2.5 eV on Fe), from the harmonic vibrations at Γ and the Born charges, with those charges from Berry phases, and with the electronic permittivity in HSE06", "program": "dft", "known_error": "In our tests of r²SCAN on 200 measured infrared and Raman lines of 41 crystals, half of the frequencies were within 1.6% and nine in ten within 7%, soft ones worst, but no intensity was compared with a measurement; none of those tests was on a magnet or was in r²SCAN+U."}, "notes": ["By symmetry, the optical modes are 12A′ + 6A″, seen in both Raman and infrared spectra.", "Only a few kinds of bond are examined in naming a mode's motion, so it may also stretch others.", "The lines are at their harmonic, transverse frequencies. Stability away from Γ wasn't calculated. Intensities are areas, averaged over directions and for a mole of the formula as it's written. A relative one has the largest as 100. Brackets give the direction of the field that is absorbed. Only the main shares of the kinetic energy are given.", "The remaining notes are on the crystal's structure and ground state.", "r²SCAN's large moments can open a gap in a chalcogenide or pnictide of Fe, Co or Ni that is really a metal, as FeSe is, though a real gap may also be over twice as wide.", "r²SCAN can choose the wrong magnetic order, or give one to a crystal that really has none."], "caution": "Some of these results are doubtful; see the notes after them.", "values": {"infrared_active_lines": 18, "strongest_line_cm-1": 330, "its_intensity_km_per_mol": 446, "total_intensity_km_per_mol": 2101, "highest_polar_longitudinal_frequency_cm-1": 382, "lines": [{"frequency_cm-1": 111, "symmetry": "A″ (∥ b)", "relative_intensity": 4, "raman_active": true, "kinetic_energy": "Fe 76%, Cr 18%"}, {"frequency_cm-1": 130, "symmetry": "A′ (⊥ b)", "relative_intensity": 7, "raman_active": true, "kinetic_energy": "Se 42%, Fe 35%"}, {"frequency_cm-1": 147, "symmetry": "A′ (⊥ b)", "relative_intensity": 6, "raman_active": true, "kinetic_energy": "Fe 57%, Cr 23%"}, {"frequency_cm-1": 150, "symmetry": "A″ (∥ b)", "relative_intensity": 9, "raman_active": true, "kinetic_energy": "Se 51%, Cr 26%, S 19%"}, {"frequency_cm-1": 182, "symmetry": "A′ (⊥ b)", "relative_intensity": 50, "raman_active": true, "kinetic_energy": "Fe 58%, S 30%", "motion": "stretches Fe–S"}, {"frequency_cm-1": 183, "symmetry": "A″ (∥ b)", "relative_intensity": 7, "raman_active": true, "kinetic_energy": "Cr 48%, S 26%, Se 24%"}, {"frequency_cm-1": 191, "symmetry": "A′ (⊥ b)", "relative_intensity": 10, "raman_active": true, "kinetic_energy": "Se 45%, Cr 34%, S 17%"}, {"frequency_cm-1": 209, "symmetry": "A′ (⊥ b)", "relative_intensity": 7, "raman_active": true, "kinetic_energy": "S 37%, Se 34%, Cr 26%"}, {"frequency_cm-1": 223, "symmetry": "A″ (∥ b)", "relative_intensity": 74, "raman_active": true, "kinetic_energy": "S 90%", "motion": "stretches Cr–S and Fe–S"}, {"frequency_cm-1": 232, "symmetry": "A′ (⊥ b)", "relative_intensity": 9, "raman_active": true, "kinetic_energy": "S 58%, Cr 29%"}, {"frequency_cm-1": 273, "symmetry": "A′ (⊥ b)", "relative_intensity": 5, "raman_active": true, "kinetic_energy": "S 73%, Cr 22%", "motion": "stretches Cr–S"}, {"frequency_cm-1": 288, "symmetry": "A′ (⊥ b)", "relative_intensity": 34, "raman_active": true, "kinetic_energy": "S 61%, Cr 32%", "motion": "stretches Cr–S"}, {"frequency_cm-1": 310, "symmetry": "A′ (⊥ b)", "relative_intensity": 9, "raman_active": true, "kinetic_energy": "S 57%, Cr 40%", "motion": "stretches Cr–S"}, {"frequency_cm-1": 316, "symmetry": "A′ (⊥ b)", "relative_intensity": 81, "raman_active": true, "kinetic_energy": "Cr 48%, S 48%", "motion": "stretches Cr–S"}, {"frequency_cm-1": 316, "symmetry": "A″ (∥ b)", "relative_intensity": 0, "raman_active": true, "kinetic_energy": "S 68%, Cr 32%", "motion": "stretches Cr–S"}, {"frequency_cm-1": 330, "symmetry": "A″ (∥ b)", "relative_intensity": 100, "raman_active": true, "kinetic_energy": "S 62%, Cr 38%", "motion": "stretches Cr–S"}, {"frequency_cm-1": 350, "symmetry": "A′ (⊥ b)", "relative_intensity": 7, "raman_active": true, "kinetic_energy": "S 72%, Cr 28%", "motion": "stretches Cr–S"}, {"frequency_cm-1": 363, "symmetry": "A′ (⊥ b)", "relative_intensity": 52, "raman_active": true, "kinetic_energy": "S 69%, Cr 29%", "motion": "stretches Cr–S and Fe–S"}]}, "structure": {"cell": {"a": 13.219, "b": 3.511, "c": 6.106, "beta": 119.39}, "sites": [["Fe", "2a", 0, 0, 0], ["Cr", "2a", 0.2519, 0, 0.2832], ["Cr", "2a", 0.7305, 0, 0.7312], ["Se", "2a", 0.365, 0, 0.0497], ["S", "2a", 0.1245, 0, 0.4559], ["S", "2a", 0.6291, 0, 0.9757], ["S", "2a", 0.8585, 0, 0.5576]], "relaxed_in": "r²SCAN", "starting_structure": "a calculated one from the Alexandria database"}, "ground_state": {"method": "r²SCAN", "program": "dft", "energy_above_hull_meV_per_atom": 33, "magnetic_order": "ferrimagnetic", "kind_of_order_is_decided_in_this_method": false}, "notes_on_the_results": {"notes": ["Those differ slightly, which adds to the error of any difference between the runs, and can by itself fail a check.", "In r²SCAN the gap is under 0.3 eV, so the crystal was relaxed again in r²SCAN+U, with a U of 1 eV on Cr and 2.5 eV on Fe. These results are for that crystal, and the structure that is given is the one from which it began. The new cell is 3.5% larger, and its gap on the k-mesh is 0.92 eV. In our tests HSE06's electronic permittivity was 5% below the measured one in MnO, and 7 to 25% below PBEsol+U's in four oxides.", "The second strongest line, at 316 cm⁻¹, is 81% as strong as the strongest, so a small error could make them change places.", "The Born charges, as means over directions and each element's atoms, are 2.41 for Fe, 2.37 for Cr, −2.03 for Se and −1.71 for S. A line's dipole needn't follow from the mean Born charges, since their principal values run from 1.20 to 3.76 for Fe, from 1.18 to 2.99 for Cr, from −2.54 to −1.36 for Se and from −2.87 to −1.06 for S.", "The remaining notes are on the crystal's structure and ground state.", "Another structure of this formula, one from the Materials Project in space group Imm2, lies 31 meV per atom below the crystal.", "The magnetic order is undecided, since the lowest states are too close to rank with confidence.", "The gap depends on the order: in r²SCAN and on the same k-points, another state, with opposed spins and no net moment, has a gap of 0.50 eV."]}, "run_times": {"this_property": ["r²SCAN+U single point (7 atoms, 80 k-points, spin-polarised): 32 s on 4 vCPUs (AMD EPYC).", "r²SCAN+U search for the lowest filling of the orbitals, 2 runs (7 atoms, 30 k-points, spin-polarised, light settings): 12 s to 1.8 min each on 4 vCPUs.", "r²SCAN+U single point, 4 runs (7 atoms, spin-polarised): from 7 s (48 k-points, light settings) to 28 s (288 k-points) on 4 vCPUs, summing to 59 s.", "r²SCAN+U single point (7 atoms, 384 k-points, spin-polarised): 18 s on 16 vCPUs (Intel Xeon).", "r²SCAN+U relaxation (7 atoms, 160 k-points, spin-polarised, 6 steps): 30 s on 16 vCPUs (Intel Xeon).", "r²SCAN+U single point with band energies, 2 runs (7 atoms, 288 k-points, spin-polarised): 13 s (bands at 42 k-points) and 19 s (bands at 285 k-points) on 16 vCPUs (AMD EPYC).", "r²SCAN+U finite-difference Γ-point phonons with their ground state (7 atoms, 200 k-points, spin-polarised): 2.7 min on 16 vCPUs (AMD EPYC).", "r²SCAN+U single point with Berry-phase polarisation, 29 runs (7 atoms, 726 k-points, spin-polarised): 20 s to 3.4 min each on 16 vCPUs, summing to 27 min.", "HSE06 single point (7 atoms, 60 k-points, spin-polarised): 38 min on 16 vCPUs (AMD EPYC).", "HSE06 DFPT permittivity and Born charges with their ground state (7 atoms, 60 k-points, further k-points of its own for the field's response, spin-polarised): 9.2 min on 16 vCPUs (AMD EPYC).", "Together these used 21 vCPU-hours."]}}